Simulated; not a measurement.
{"formula": "YNi4As2", "space_group": "P4_2/mnm", "property": "dilute substitutional solute", "of": {"solute": "Al"}, "method": {"name": "r²SCAN supercell, relaxed in a fixed cell and corrected for its strain", "program": "dft", "known_error": "In pure non-magnetic metals, plain r²SCAN missed 22 measured heats of solution by 0.13 eV on average and up to 0.5, 32 changes of volume by 0.6 Å³ and up to 3.8, with transition metals' the worst, and 18 bindings with a vacancy by 0.07 eV and up to 0.2, and all three heats at saturation were 0.3 to 0.7 eV too high; no compound was checked."}, "notes": ["One atom of Al took the place of one of Ni or As or Y in a supercell of 56 atoms that repeats every 10.2 Å, and the atoms were relaxed in the fixed cell. Each of three unlike sites was calculated."], "caution": "Some of these results are doubtful; see the notes after them.", "structure": {"cell": {"a": 7.217, "c": 3.729}, "sites": [["Y", "2a", 0, 0, 0], ["Ni", "8i", 0.1539, 0.5872, 0], ["As", "4f", 0.2812, 0.2812, 0]], "relaxed_in": "r²SCAN", "starting_structure": "a calculated one from the Materials Project"}, "values": {"replaces": "Ni", "heat_of_solution_from_its_element_eV": -0.32, "chemical_potential_of_the_replaced_atom_for_that_heat_from_its_element_eV": 0.0, "heat_of_solution_at_saturation_eV": 1.38, "change_of_volume_Å3_per_solute_atom": 5.3}, "ground_state": {"method": "r²SCAN", "program": "dft", "energy_above_hull_meV_per_atom": 9, "magnetic_order": "none"}, "notes_on_the_results": {"notes": ["Its heat of solution on Ni is −0.32 eV, counted from fcc Al (space group Fm-3m), so dissolving it gives off heat. That is for the growth of the host that favours the solute most, with a chemical potential, counted from the element at 0 K, of 0.00 eV for Ni, in equilibrium with elemental Ni. The heat would be −0.25 eV on As and 1.33 eV on Y, in the growth that favours each. At saturation the heat on Ni is 1.38 eV, with chemical potentials, counted from the elements at 0 K, of −1.70 eV for Al and 0.00 eV for Ni, in equilibrium with elemental Ni and solid Ni₃Al from the Materials Project. The higher the heat at saturation, the less dissolves.", "With the Al on Ni, relaxing moves the nearest atoms: 3 As by 0.12 Å outwards on average; 6 Ni by between 0.17 Å inwards and 0.08 Å outwards. The Al ends 0.22 Å off the site, and as nearest neighbours has 6 Ni at 2.41 to 2.69 Å and 3 As at 2.52 to 2.60 Å. By the cell's stress and the host's bulk modulus, each atom of Al would swell the crystal by 5.3 Å³, or 38% of a mean atom's volume. For the fixed cell's strain, 0.01 eV has been taken off its energy there. This state has no moments, and no run started with one on the solute.", "On As the Al would change the volume by +0.6 Å³, and has 6 Ni at 2.38 Å. On Y it would change the volume by −4.3 Å³, ends 0.58 Å off the site, and has 5 As at 2.51 to 2.94 Å and 6 Ni at 2.71 to 2.97 Å.", "No site between the atoms was calculated. Each cell was relaxed again after the Al had been pushed 0.3 Å off its place, so that no symmetry could hold it. That lowered the cell's energy by 0.10 eV for the lone Al on Y, and the results above are for that form. A lower form may still have been missed. Zero-point motion and the entropy of vibrations are left out."]}, "run_times": {"this_property": ["Choice of a supercell: 2 s on 16 vCPUs (AMD EPYC).", "r²SCAN single point, 11 runs: from 10 s (14 atoms, 800 k-points) to 5.5 min (56 atoms, 200 k-points) on 16 vCPUs (AMD EPYC), summing to 21 min.", "r²SCAN relaxation in a fixed cell, 10 runs (56 atoms, 3×3×3 k-mesh): from 29 s (4 steps) to 2.3 min (7 steps) on 16 vCPUs, summing to 12 min.", "Together these used 8.8 vCPU-hours.", "Its runs, timed or not, include those on the perfect crystal, but not any shared ones behind its elements' energies and its competing phases."]}}